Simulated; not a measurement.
{"formula": "MgMnNiRh", "space_group": "F-43m", "property": "relaxed structure and formation energy", "method": {"name": "r²SCAN", "program": "dft", "known_error": "On magnetic metals in our tests, it missed measured formation enthalpies by 0.08 eV per atom and volumes by 2% on average. Its competing phases and elements may have used any of our builds. Put on one zero, their energies agreed within 0.13 meV per atom in nine of ten, but about one magnetic run in fifty ended in another state."}, "notes": ["A learned potential took the relaxation's first steps, and DFT finished it. No distortion of lower symmetry was looked for, except any that an order of spins or orbitals brings, so the crystal may be unstable against one.", "The hull is built from a list of measured and predicted phases of these elements, in the same method. Most of those were relaxed by a learned potential and then loosely by DFT, which in a few left the potential's cell as it was.", "In our tests the cohesive energies of 22 transition metals missed by 0.4 eV per atom on average, and a compound carries its elements' errors in proportion.", "The states at the Fermi level are averaged over about 0.1 eV.", "Our list of phases has no other structure of this formula, so none was compared.", "r²SCAN can give a metal moments that are too large, or that the real one lacks, and can choose the wrong order."], "values": {"formation_energy_eV_per_atom": -0.34, "energy_above_hull_meV_per_atom": 39, "cohesive_energy_eV_per_atom": 4.1, "band_gap_eV": 0.0, "states_at_fermi_level_per_eV_per_atom": 0.38, "unenhanced_sommerfeld_coefficient_mJ_per_K2_per_mol_of_atoms": 0.89, "density_g_per_cm3": 7.34, "volume_Å3_per_atom": 13.62, "magnetic_order": "ferromagnetic", "kind_of_order_is_decided_in_this_method": true, "net_moment_μB_per_formula_unit": 4.57, "dimensions_of_bonding": 3, "is_polar": false, "nearest_neighbours_Å": {"Mg–Ni": 2.61, "Mn–Ni": 2.61, "Mn–Rh": 2.61}, "neighbours": {"Mg": "4 Ni at 2.61 Å, 4 Rh at 2.61 Å and 6 Mn at 3.01 Å", "Mn": "4 Ni at 2.61 Å, 4 Rh at 2.61 Å and 6 Mg at 3.01 Å", "Ni": "4 Mg at 2.61 Å, 4 Mn at 2.61 Å and 6 Rh at 3.01 Å", "Rh": "4 Mn at 2.61 Å, 4 Mg at 2.61 Å and 6 Ni at 3.01 Å"}, "lowest_mixture_of_other_formulas": [{"formula": "MgRh", "space_group": "Pm-3m", "share_of_atoms": 0.5, "formation_energy_eV_per_atom": -0.467, "structure_is_from": "the Materials Project"}, {"formula": "MnNi", "space_group": "Pm-3m", "share_of_atoms": 0.5, "formation_energy_eV_per_atom": -0.292, "structure_is_from": "the Materials Project"}], "energy_above_that_mixture_meV_per_atom": 39}, "structure": {"cell": {"a": 6.017}, "sites": [["Mg", "4a", 0, 0, 0], ["Mn", "4b", 0.5, 0.5, 0.5], ["Ni", "4c", 0.25, 0.25, 0.25], ["Rh", "4d", 0.75, 0.75, 0.75]], "relaxed_in": "r²SCAN", "before_relaxation": {"source": "a calculated one from the Alexandria database", "space_group": "F-43m", "cell": {"a": 6.049}, "sites": [["Mg", "4a", 0, 0, 0], ["Mn", "4b", 0.5, 0.5, 0.5], ["Ni", "4c", 0.25, 0.25, 0.25], ["Rh", "4d", 0.75, 0.75, 0.75]]}}, "notes_on_the_results": {"notes": ["The formation energy is relative to hcp Mg, antiferromagnetic δ-Mn (lower in r²SCAN than its usual form), ferromagnetic fcc Ni and fcc Rh."]}, "run_times": {"relaxation_and_ground_state": ["The learned potential PET-OMat, first guess at the structure, which DFT may not use (4 atoms): 9 s on 4 vCPUs (AMD EPYC).", "r²SCAN single point, 8 runs (spin-polarised): from 9 s (4 atoms, 6×6×6 k-mesh) to 40 s (8 atoms, 864 k-points) on 4 vCPUs (Intel Xeon), summing to 2.8 min.", "r²SCAN single point (16 atoms, 1,024 k-points, spin-polarised): 1.8 min on 16 vCPUs (Intel Xeon).", "r²SCAN relaxation (4 atoms, 9×9×9 k-mesh, spin-polarised, 5 steps): 16 s on 4 vCPUs (Intel Xeon).", "r²SCAN relaxation, 3 runs (spin-polarised, 4 steps): from 9 s (8 atoms, 392 k-points) to 27 s (16 atoms, 196 k-points) on 16 vCPUs, summing to 49 s.", "r²SCAN single point with band energies (4 atoms, 16×16×16 k-mesh, bands at 145 k-points, spin-polarised): 43 s on 4 vCPUs (Intel Xeon).", "Together these used 57 vCPU-minutes."]}}